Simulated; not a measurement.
{"series": "Si in place of P at the dislocations of GaP", "what_changes": "the dislocation", "about": "These values are gathered from the members' own records, and the series may have further members that aren't given here. A pair of members is compared in the methods that have both. The methods disagree on it if two put it in opposite orders, each by more than any stated margin, and it's otherwise too close to tell if one is within that margin. Signs are counted likewise. A percentage is null where the mean size is within the margin. Agreement between methods doesn't show that they're right.", "quantities": [{"quantity": "the binding energy at the best place found, with the Fermi level at mid-gap unless a note says otherwise, in eV (positive for attraction)", "methods_and_checks": ["Plane-wave PAW DFT, on periodic arrays of dislocations 1 to 4 nm apart. r²SCAN relaxed the structures, and the other methods are single points. This kind of calculation missed its small check against measurements. In Si, r²SCAN binds neutral O 44% and neutral B 90% more strongly than measured, and neutral Au 53% more weakly, though measurements average over sites. A weaker check of sites, mostly against images of nitride alloys, passed with 9 of 10: in eight cases in GaN, AlN and diamond (four from one experiment) r²SCAN puts the solute on the observed side of the core, as its size alone would, and in GaN it picks the dislocation that gathers more Al, but not the one that gathers more Mg. Binding energies in other hosts, and the charge levels, are unchecked."], "members": [{"member": "90° Shockley partial (Ga core; double period)", "note": "Its charge is +1 at the core and −1 in the perfect crystal. Its record lists doubts.", "r²SCAN": 0.02, "dielectric-dependent r²SCAN hybrid": 0.1}, {"member": "90° Shockley partial (P core; double period)", "note": "Its charge is −1 at the core and −1 in the perfect crystal. In r²SCAN the clean cell would itself take up charge at that Fermi level, so the neutral line isn't the true reference there. Its record lists other doubts.", "r²SCAN": 1.22, "HSE06": 1.26, "dielectric-dependent r²SCAN hybrid": 1.26}, {"member": "30° Shockley partial (Ga core)", "note": "Its charge is −1 at the core and −1 in the perfect crystal. Its record lists doubts."}, {"member": "30° Shockley partial (P core)", "note": "Its charge is −1 at the core and −1 in the perfect crystal. Its record lists doubts.", "r²SCAN": 0.83, "HSE06": 0.86, "dielectric-dependent r²SCAN hybrid": 0.86}, {"member": "perfect 60° dislocation (Ga core)", "note": "Its charge is −1 at the core and −1 in the perfect crystal. Its record lists doubts.", "r²SCAN": 0.74, "HSE06": 0.78, "dielectric-dependent r²SCAN hybrid": 0.76}, {"member": "perfect 60° dislocation (P core)", "note": "Its charge is +1 at the core and −1 in the perfect crystal. Its record lists doubts.", "r²SCAN": 0.8, "HSE06": 1.07, "dielectric-dependent r²SCAN hybrid": 0.92}, {"member": "Lomer edge dislocation (Ga core)", "note": "Its charge is −1 at the core and −1 in the perfect crystal. Its record lists doubts."}, {"member": "Lomer edge dislocation (P core)", "note": "Its charge is −1 at the core and −1 in the perfect crystal. Its record lists doubts.", "r²SCAN": 0.98, "HSE06": 1.01, "dielectric-dependent r²SCAN hybrid": 1.02}, {"member": "perfect screw dislocation (glide set)", "note": "Its charge is −1 at the core and −1 in the perfect crystal.", "r²SCAN": 0.73, "HSE06": 0.76, "dielectric-dependent r²SCAN hybrid": 0.76}]}]}